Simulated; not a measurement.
{"formula": "CdGa2S4", "space_group": "I-4", "property": "relaxed structure and ground state", "method": {"name": "r²SCAN+rVV10", "program": "dft", "in_general": "The crystal is relaxed with density functional theory in a plane-wave PAW code, using r²SCAN+rVV10, with spin. That is r²SCAN, a meta-GGA functional, with the nonlocal rVV10 term for dispersion forces. DFT starts from a learned potential's guess (PET-MAD or PET-OMat) where that lies near the starting structure, and from the starting structure too where the guess goes far. A few collinear magnetic orders are tried wherever a moment survives, and the relaxation keeps the starting symmetry unless such an order lowers it. All this is at 0 K, for perfectly ordered crystals, without zero-point energy, spin–orbit coupling or a Hubbard U."}, "structure": {"cell": {"a": 5.556, "c": 10.144}, "sites": [["Cd", "2a", 0, 0, 0], ["Ga", "2b", 0, 0, 0.5], ["Ga", "2c", 0, 0.5, 0.25], ["S", "8g", 0.2303, 0.2305, 0.6368]], "relaxed_in": "r²SCAN+rVV10", "starting_structure": "a measured one from the Crystallography Open Database", "before_relaxation": {"space_group": "I-4", "cell": {"a": 5.576, "c": 10.074}, "sites": [["Cd", "2a", 0, 0, 0], ["Ga", "2b", 0, 0, 0.5], ["Ga", "2c", 0, 0.5, 0.25], ["S", "8g", 0.23, 0.24, 0.64]]}}, "values": {"volume_Å3_per_atom": 22.37, "density_g_per_cm3": 4.03, "formation_energy_eV_per_atom": -0.842, "cohesive_energy_eV_per_atom": 3.66, "band_gap_eV": 2.76, "least_direct_gap_eV": 2.76, "magnetic_order": "none"}, "measured": ["Measured at an unlisted temperature: a = 5.576 Å and c = 10.074 Å (Hahn et al., Zeitschrift für anorganische und allgemeine Chemie 279, 241, 1955; COD 1537372). The relaxed volume is the same. In the measured cell, the relaxed fractional coordinates put every atom within 0.07 Å of its measured place."], "notes_on_the_results": {"notes": ["Relaxed CdGa₂S₄: space group I-4, 7 atoms in the primitive cell, 22.37 Å³ per atom, 4.03 g/cm³", "Neighbours: Cd has 4 S at 2.53 Å [CdS₄ tetrahedron, angles 107 to 114°]. Ga1 has 4 S at 2.28 Å [GaS₄ tetrahedron, angles 105 to 112°]. Ga2 has 4 S at 2.28 Å [GaS₄ tetrahedron, angles 105 to 120°]. S has 2 Ga at 2.28 Å (111° apart) and 1 Cd at 2.53 Å. The shortest Cd–Ga distance is 3.76 Å and Ga–Ga 3.76 Å.", "Formation energy: −0.842 eV per atom, from hcp Cd (space group P6_3/mmc), α-Ga (space group Cmce) and orthorhombic S₈ (space group Fddd).", "Magnetism: no moments survive from a start with parallel spins.", "Band gap (r²SCAN+rVV10): 2.76 eV, direct, at Γ."]}, "run_times": {"this_calculation": ["r²SCAN+rVV10 single point, 2 runs (7 atoms): 7 s (4×4×4 k-mesh, spin-polarised) and 8 s (245 k-points) on 4 vCPUs (AMD EPYC).", "r²SCAN+rVV10 relaxation (7 atoms, 4×4×4 k-mesh, 6 steps): 9 s on 4 vCPUs (AMD EPYC).", "r²SCAN+rVV10 single point with band energies, 2 runs (7 atoms, 4×4×4 k-mesh): 6 s (bands at 18 k-points) and 15 s (bands at 80 k-points) on 4 vCPUs (AMD EPYC).", "Together these used 3.0 vCPU-minutes."]}}